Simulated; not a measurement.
{"property": "hyperfine couplings of a paramagnetic defect, as ESR and ENDOR would see them", "host": "rutile SnO₂", "formula": "SnO2", "defect": "Au on a site of Sn", "symbol": "Au_Sn", "charge": -1, "spin_S": "1", "method": "Every coupling is calculated by DFT, and not measured, in the plane-wave PAW program VASP 6.6.1 (a patched build), with the tensors as in Szász, Hornos, Marsman and Gali (Phys. Rev. B 88, 075202). Each is under its method's name: the screened hybrid HSE06; DD-PBE0, an unscreened hybrid with a share of 1/ε∞ = 0.243 of exact exchange (with ε∞ from r²SCAN in our DFT code); the meta-GGA r²SCAN; or the GGA PBEsol. With less exact exchange a trapped carrier tends to spread further. The cell has 120 sites, on r²SCAN's lattice from our DFT code, with one mean-value k-point, a cutoff of 400 eV and the PAW files Au, O and Sn_d_GW. The starting structure and the spin came from an earlier search over sites, shapes and spins, in r²SCAN and HSE06 in our DFT code. HSE06 relaxed it at that spin, aiming at forces under 0.05 eV/Å. Each method was then made self-consistent at that one structure and spin, from HSE06's orbitals. To show the one k-point's error, which is probably smaller in the hybrids, PBEsol was also run on a 2×2×2 Monkhorst–Pack mesh. The contact term includes VASP's perturbative term for the core's polarisation at Au and O, which VASP finds with a GGA's potential in every method. It leaves out the frozen core's polarisation at Sn. No quadrupole coupling is given for Au, as the field gradient there depends too much on the PAW file or on spin–orbit coupling. No zero-field splitting is given, since this method can't give one for spins on heavier atoms or on separate anions. The calculation is scalar-relativistic, with no spin–orbit coupling, and so has no g shift and no orbital term. It has no vibrations either. Nuclear spins, moments and abundances are from EasySpin's table, after Stone (IAEA INDC(NDS)-0658 and 0650).", "lab_check": "For transition-metal guests' own nuclei, the method missed its check against 28 measured couplings: HSE06's median error in a coupling's size was 39%, with 8 within 30%. DD-PBE0's was 39%, r²SCAN's 51% and PBEsol's 48%. Even the 16 d³ and d⁵ ions of V to Fe, which have little orbital moment, were all too small in size in HSE06, by 30 to 57%. The 5 d⁷ and d⁸ ions of Co, Ni and Cu, whose orbital term is left out, were all too large, by 15 to 216%. For nuclei other than transition-metal guests' own, the method passed its check against 73 measured couplings of 45 centres: HSE06's median error in a coupling's size was 7%, with 65 within 30%. DD-PBE0's was 7%, r²SCAN's 10% and PBEsol's 19%. HSE06's median error in 16 measured quadrupole couplings' sizes was 8%, and 58 of 71 centres had the point group of their source's model. Signs weren't checked, and many of the measured values were read from abstracts or from others' tables. Another 8 measured centres have no finished calculation.", "known_error": "In tests in HSE06 on a few centres, the largest coupling of the atom with the most spin changed by up to 7% in a cell twice as large (5 centres, in SiC, AlN, Si₃N₄ and HfO₂), by up to 3% with a higher cutoff and finer grids (9 centres), and by under 1% when relaxed further (10). In the first two of those tests, weaker couplings changed by up to 11% and 6%. All of those were at the Γ point. For five more centres in smaller cells of InGaZnO₄, In₂O₃ and ZnO, three of them at a mean-value point, the higher cutoff and finer grids changed none by over 4%. In narrower gaps the spin reaches further, and the errors are larger: for Se⁺ in Si, in PBEsol, 512 sites on a mesh changed the nearest Si's coupling by about 20%, and a weaker one by over a factor of two. Each PAW file was tested on a few small radicals or free ions, against all-electron X2C in PySCF in the same functional, with the coupling's operator by our own code. Each isotope below has VASP's error in a for the worst test with s-like spin, and for the worst with pure p or d spin, whose a comes from polarisation alone, where there was such a test. Those errors are percentages of the all-electron HSE06 value, and a positive one lies on the side away from zero. With p or d spin, much of r²SCAN's and PBEsol's difference from HSE06 in a is this error in the core's treatment, so b and the atoms' spins compare the functionals more fairly. The field gradients weren't tested in that way. Quadrupole couplings of B, Zn, Ga, Ge and In may be somewhat off. Searching 47 defects again, with three times the random moves, found a state that was over 0.1 eV lower at 5 of their 154 stable charges (3%), all in oxides.", "definitions": "Couplings are for H = S·A·I, with the state's whole spin S, and include the sign of the isotope's magnetic moment. The isotropic part a is the contact term. The axial part b is half of the dipolar principal value of largest size, so an axial tensor has a + 2b along its axis and a − b across it. At g = 2, 28.0 MHz splits a line by 1 mT. Vzz is the electric field gradient's principal value of largest size, and η is |Vxx − Vyy|/|Vzz|. In the methods other than HSE06, b and Vzz are from the principal values whose axes lie nearest to HSE06's. An atom's spin is the net spin, in electrons, of all the space that is nearer to it than to any other atom, so a vacancy's is shared among its neighbours. The parts by angular momentum are those within its PAW sphere, which misses much of a diffuse orbital and can take in some of a neighbour's. Places are in Å from the defect's middle. They and the axes are in the Cartesian frame of the primitive cell below. A small v is a vacancy.", "notes": ["Another state, with S = 0, was relaxed too, and in HSE06 lies 0.09 eV above this one, which is too close to tell which is the ground state.", "Spin lies in the d shell of Au. Except in high-spin d⁵ and octahedral d³, the missing orbital term can change its couplings by up to a factor of three, or even their sign."], "structure_in_HSE06": {"in_words": "One Au lies on a 6-fold site of Sn, with 6 O at 2.13 to 2.16 Å.", "atoms_as_element_x_y_z_spin": ["Au 0.00 0.00 0.00 1.02", "O 1.51 1.51 0.00 0.13", "O -1.51 -1.51 0.00 0.13", "O 0.95 -0.95 -1.70 0.15", "O 0.95 -0.95 1.70 0.15", "O -0.95 0.95 1.70 0.15", "O -0.95 0.95 -1.70 0.15"]}, "spin_on_all_atoms_by_element": {"HSE06": {"Au": 1.02, "O": 0.95, "Sn": 0.03}, "DD-PBE0": {"Au": 1.02, "O": 0.95, "Sn": 0.03}, "r²SCAN": {"Au": 0.97, "O": 0.99, "Sn": 0.04}, "PBEsol": {"Au": 0.89, "O": 1.04, "Sn": 0.07}, "PBEsol on the mesh": {"Au": 0.9, "O": 1.04, "Sn": 0.06}}, "isotopes": {"¹⁹⁷Au": {"I": "3/2", "γ/2π_MHz/T": 0.741, "Q_barn": 0.547, "natural_abundance_percent": 100.0, "tests_on_radicals": {"with pure d spin": {"all_electron_a_in_HSE06_MHz": -179, "VASP's_error_percent": {"HSE06": -9, "PBEsol": 14}}, "with s-like spin": {"all_electron_a_in_HSE06_MHz": 2786, "VASP's_error_percent": {"HSE06": 5, "r²SCAN": 8, "PBEsol": 12}}, "VASP's_error_in_b_in_HSE06_percent": 25}}, "¹¹⁹Sn": {"I": "1/2", "γ/2π_MHz/T": -15.966, "natural_abundance_percent": 8.59, "tests_on_radicals": {"with s-like spin": {"all_electron_a_in_HSE06_MHz": -4108, "VASP's_error_percent": {"HSE06": -2, "r²SCAN": -3, "PBEsol": 4}}, "with pure p spin": {"all_electron_a_in_HSE06_MHz": -1134, "VASP's_error_percent": {"HSE06": -9, "r²SCAN": -22, "PBEsol": 8}}, "VASP's_error_in_b_in_HSE06_percent": 0}}, "¹⁷O": {"I": "5/2", "γ/2π_MHz/T": -5.774, "Q_barn": -0.0256, "natural_abundance_percent": 0.038, "tests_on_radicals": {"with s-like spin": {"all_electron_a_in_HSE06_MHz": -275, "VASP's_error_percent": {"HSE06": 3, "r²SCAN": 15, "PBEsol": 6}}, "with pure p spin": {"all_electron_a_in_HSE06_MHz": -58.8, "VASP's_error_percent": {"HSE06": 5, "r²SCAN": 69, "PBEsol": 19}}, "VASP's_error_in_b_in_HSE06_percent": 2}}}, "about_the_shells": "No symmetry was imposed on the runs. The approximate point group has those of the crystal's operations that keep the nearby atoms within 0.07 Å (0.2 Å in a flexible network, if its bonds match), and the main spins and their couplings within 15%, in HSE06 or on a mesh if one was run. Spins and tensors are averaged over it, since the supercell and its k-point often have less symmetry than the defect. Where they split like nuclei by more than that, the group found is too low. A shell is the nuclei of one element that lie about as far from the defect's middle and whose principal values match within about 5% of the largest, by symmetry or by chance. Its values are their mean, and its place, neighbours and axis are those of one of them. Only the defect's own atoms, those with the most spin and the most strongly coupled are given, and none that lies nearly as close to the defect's image in the next cell. The values are for one frozen structure, whose spin can be gathered on fewer atoms than ESR finds. A real centre that hops or tunnels between like distortions shows their average, and one on another of the host's sites may differ.", "approximate_point_group": "D2h", "shells": [{"nucleus": "¹⁹⁷Au", "count": 1, "role": "the defect's own and the one with the most spin in HSE06", "place_Å": "0.00 0.00 0.00", "neighbours": "6 O at 2.13 to 2.16 Å", "spin_on_each_atom": {"HSE06": 1.018, "DD-PBE0": 1.02, "r²SCAN": 0.973, "PBEsol": 0.889, "PBEsol on the mesh": 0.903}, "spin_in_its_sphere_in_HSE06": {"s": -0.019, "p": -0.018, "d": 1.041}, "isotropic_a_MHz": {"HSE06": -143, "DD-PBE0": -142, "r²SCAN": -123, "PBEsol": -87.6, "PBEsol on the mesh": -89.0}, "core's_part_of_a_in_HSE06_MHz": -93.4, "axial_b_MHz": {"HSE06": -2.23, "DD-PBE0": -2.23, "r²SCAN": -1.96, "PBEsol": -1.55, "PBEsol on the mesh": -1.76}, "principal_values_in_HSE06_MHz": [-147, -142, -139], "axis_of_b_in_HSE06": "0.71 -0.71 0.00"}, {"nucleus": "¹¹⁹Sn", "count": 2, "place_Å": "0.00 0.00 3.20", "from_the_nearest_atom_with_the_most_spin_Å": 3.2, "neighbours": "6 O at 2.02 to 2.08 Å", "spin_on_each_atom": {"HSE06": 0.002, "DD-PBE0": 0.002, "r²SCAN": 0.002, "PBEsol": 0.004, "PBEsol on the mesh": 0.004}, "spin_in_its_sphere_in_HSE06": {"s": -0.003, "p": 0.002, "d": 0.001, "f": 0.001}, "isotropic_a_MHz": {"HSE06": 80.5, "DD-PBE0": 79.3, "r²SCAN": 84.0, "PBEsol": 62.5, "PBEsol on the mesh": 54.5}, "axial_b_MHz": {"HSE06": -3.7, "DD-PBE0": -3.71, "r²SCAN": -4.14, "PBEsol": -5.32, "PBEsol on the mesh": -4.74}, "principal_values_in_HSE06_MHz": [84.2, 84.2, 73.1], "axis_of_b_in_HSE06": "0.71 -0.71 0.00"}, {"nucleus": "¹⁷O", "count": 2, "place_Å": "1.51 1.51 0.00", "from_the_nearest_atom_with_the_most_spin_Å": 2.13, "neighbours": "2 Sn at 2.02 Å and 1 Au at 2.13 Å", "spin_on_each_atom": {"HSE06": 0.127, "DD-PBE0": 0.127, "r²SCAN": 0.128, "PBEsol": 0.124, "PBEsol on the mesh": 0.128}, "spin_in_its_sphere_in_HSE06": {"s": 0.014, "p": 0.105}, "isotropic_a_MHz": {"HSE06": -59.9, "DD-PBE0": -59.8, "r²SCAN": -62.7, "PBEsol": -61.7, "PBEsol on the mesh": -58.7}, "core's_part_of_a_in_HSE06_MHz": 7.88, "axial_b_MHz": {"HSE06": -10.5, "DD-PBE0": -10.5, "r²SCAN": -10.3, "PBEsol": -9.21, "PBEsol on the mesh": -9.63}, "principal_values_in_HSE06_MHz": [-80.8, -49.6, -49.1], "axis_of_b_in_HSE06": "0.71 0.71 0.00", "quadrupole_coupling_eQVzz/h_MHz": {"HSE06": 7.62, "DD-PBE0": 7.59, "r²SCAN": 7.41, "PBEsol": 7.7, "PBEsol on the mesh": 7.59}, "η_in_HSE06": 0.12}, {"nucleus": "¹⁷O", "count": 4, "place_Å": "0.95 -0.95 1.70", "from_the_nearest_atom_with_the_most_spin_Å": 2.16, "neighbours": "2 Sn at 2.02 Å and 1 Au at 2.16 Å", "spin_on_each_atom": {"HSE06": 0.153, "DD-PBE0": 0.152, "r²SCAN": 0.155, "PBEsol": 0.155, "PBEsol on the mesh": 0.156}, "spin_in_its_sphere_in_HSE06": {"s": 0.012, "p": 0.128}, "isotropic_a_MHz": {"HSE06": -48.3, "DD-PBE0": -48.2, "r²SCAN": -50.5, "PBEsol": -41.5, "PBEsol on the mesh": -43.2}, "core's_part_of_a_in_HSE06_MHz": 10.1, "axial_b_MHz": {"HSE06": -12.9, "DD-PBE0": -12.8, "r²SCAN": -12.8, "PBEsol": -12.2, "PBEsol on the mesh": -12.2}, "principal_values_in_HSE06_MHz": [-74.0, -35.6, -35.2], "axis_of_b_in_HSE06": "0.38 -0.38 0.84", "quadrupole_coupling_eQVzz/h_MHz": {"HSE06": 7.59, "DD-PBE0": 7.57, "r²SCAN": 7.35, "PBEsol": 7.56, "PBEsol on the mesh": 7.51}, "η_in_HSE06": 0.17}, {"nucleus": "¹¹⁹Sn", "count": 4, "place_Å": "2.38 2.38 -1.60", "from_the_nearest_atom_with_the_most_spin_Å": 3.73, "neighbours": "6 O at 2.02 to 2.08 Å", "spin_on_each_atom": {"HSE06": 0.003, "DD-PBE0": 0.003, "r²SCAN": 0.004, "PBEsol": 0.007, "PBEsol on the mesh": 0.006}, "spin_in_its_sphere_in_HSE06": {"s": 0.002, "p": 0.002, "d": 0.002, "f": 0.001}, "isotropic_a_MHz": {"PBEsol": -164, "PBEsol on the mesh": -122}, "axial_b_MHz": {"HSE06": -3.32, "DD-PBE0": -3.33, "r²SCAN": -3.35, "PBEsol": -3.77, "PBEsol on the mesh": -3.87}, "principal_values_in_HSE06_MHz": [-53.3, -43.4, -43.4], "axis_of_b_in_HSE06": "-0.26 -0.26 0.93"}, {"nucleus": "¹¹⁹Sn", "count": 4, "place_Å": "2.37 -2.37 1.60", "from_the_nearest_atom_with_the_most_spin_Å": 3.72, "neighbours": "6 O at 2.02 to 2.07 Å", "spin_on_each_atom": {"HSE06": 0.003, "DD-PBE0": 0.003, "r²SCAN": 0.003, "PBEsol": 0.004, "PBEsol on the mesh": 0.004}, "spin_in_its_sphere_in_HSE06": {"s": 0.001, "p": 0.001, "d": 0.002, "f": 0.001}, "isotropic_a_MHz": {"PBEsol": -39.4, "PBEsol on the mesh": -57.1}, "axial_b_MHz": {"HSE06": -2.75, "DD-PBE0": -2.76, "r²SCAN": -2.76, "PBEsol": -3.2, "PBEsol on the mesh": -3.18}, "principal_values_in_HSE06_MHz": [-22.2, -14.5, -13.5], "axis_of_b_in_HSE06": "0.64 -0.64 -0.42"}, {"nucleus": "¹⁷O", "count": 2, "place_Å": "3.32 3.32 0.00", "from_the_nearest_atom_with_the_most_spin_Å": 4.7, "neighbours": "3 Sn at 2.04 to 2.08 Å", "spin_on_each_atom": {"HSE06": 0.013, "DD-PBE0": 0.013, "r²SCAN": 0.015, "PBEsol": 0.018, "PBEsol on the mesh": 0.017}, "spin_in_its_sphere_in_HSE06": {"s": 0.002, "p": 0.01}, "isotropic_a_MHz": {"HSE06": -7.65, "DD-PBE0": -7.63, "r²SCAN": -9.71, "PBEsol": -13.3, "PBEsol on the mesh": -11.4}, "core's_part_of_a_in_HSE06_MHz": 0.68, "axial_b_MHz": {"HSE06": -1.1, "DD-PBE0": -1.09, "r²SCAN": -1.19, "PBEsol": -1.27, "PBEsol on the mesh": -1.26}, "principal_values_in_HSE06_MHz": [-9.85, -6.58, -6.53], "axis_of_b_in_HSE06": "0.71 0.71 0.00", "quadrupole_coupling_eQVzz/h_MHz": {"HSE06": 6.49, "DD-PBE0": 6.47, "r²SCAN": 6.25, "PBEsol": 6.43, "PBEsol on the mesh": 6.39}, "η_in_HSE06": 0.13}], "agreement_between_methods": {"about": "Each is against HSE06. The overlap is 1 − Σ|s − s′|/Σ(|s| + |s′|) over all atoms, and is 1 where their spins are the same. The counts and the mean are over the shells above that have a principal value of 5 MHz or more in HSE06, and the mean is of the changes' sizes, in the principal value whose axis lies nearest to that of HSE06's largest. DD-PBE0 has nearly HSE06's share of exact exchange in this host, so their agreement is little test.", "DD-PBE0": {"overlap_of_the_atoms'_spins": 1.0, "shells_with_the_same_sign_of_a": "7 of 7", "same_strongest_shell": true, "mean_change_in_the_largest_principal_value_percent": 1}, "r²SCAN": {"overlap_of_the_atoms'_spins": 0.98, "shells_with_the_same_sign_of_a": "7 of 7", "same_strongest_shell": true, "mean_change_in_the_largest_principal_value_percent": 27}, "PBEsol": {"overlap_of_the_atoms'_spins": 0.93, "shells_with_the_same_sign_of_a": "7 of 7", "same_strongest_shell": false, "mean_change_in_the_largest_principal_value_percent": 66}}, "host_crystal": {"space_group": "P4_2/mnm", "primitive_cell_Å": ["0.0000 0.0000 3.2007", "4.7596 0.0000 0.0000", "0.0000 4.7596 0.0000"], "supercell_matrix": [[-2, 2, -1], [2, -1, -2], [-2, -2, 1]], "nearest_image_Å": 12.4}, "run_times": ["a rough start in PBEsol or PBEsol+U, an HSE06 relaxation, and the couplings in HSE06 and then in the three other methods, and in PBEsol on a mesh, in VASP (120 atoms): 13,894 s on 16 vCPUs (AMD EPYC).", "a rough start in PBEsol or PBEsol+U and an HSE06 relaxation of the other state, in VASP (120 atoms): 10,407 s on 16 vCPUs (AMD EPYC)."]}